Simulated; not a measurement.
{"material": "amorphous Ti₀.₈Ga₀.₂O₁.₉ on InGaAs₂", "family": "amorphous insulators on silicon, germanium and other cubic channels", "design": {"channel": "InGaAs2", "host": "Ti", "guest": "Ga", "share": 0.2, "nitrogen": 0}, "what": "one cell of amorphous Ti₀.₈Ga₀.₂O₁.₉", "formula": "Ga8Ti32O76", "method": "Quenched from the melt with the learned potential PET-MAD, which also gave the vibrations, and relaxed with its cell in r²SCAN (our DFT code). The gap with vibrations is from one snapshot, so its difference from the gap at rest is noisy. A gap is at Γ. It passes over one filled level for every 20 anions, and up to as many empty ones that are spread over fewer than ten atoms. The number of empty levels that are passed over is 1 in r²SCAN, 1 in HSE06, and in dielectric-dependent PBE0 1 at rest and 4 in the snapshot. So those four gaps may not all end on the same level. With 1 empty level passed over in each, and the same filled ones, the gaps would be 3.46, 4.67, 5.30 and 4.99 eV. Our DFT code is version 0.2.0, and VASP is version 6.6.1, in our patched build r10. PET-MAD gives forces in two ways, as the gradient of its energy and by a quicker direct prediction, which needn't agree with it. This cell was quenched with the gradient, and the glasses in the method's own check against measurements with the direct forces. The optical permittivity is from r²SCAN in VASP.", "check_against_measurements": {"summary": "This method failed its check, against internal photoemission from one group on 12 channels and photoemission from seven groups on silicon. Between channels, a change in the insulator's conduction edge over the channel's valence edge was 0.68 eV off (root mean square), where 0.5 was allowed and predicting no change gives 0.70. A change of insulator was 0.69 eV off for electrons, against 0.64, and 0.87 for holes, against 0.92. Without silica, both were about twice as far off as predicting no change. Against internal photoemission, the conduction edges of insulators other than silica lay 0.5 eV too low on silicon, on average, and 0.5 eV too high on germanium. Barriers for holes were 0.7 eV too high on average, and Al₂O₃'s and HfO₂'s on silicon 0.9 to 2.3 eV too high. Nine of the alloy channels weren't compared, SiGe among them. The channel's gap, which the barrier for electrons subtracts, is unchecked, as are the density, the permittivity and the bonds.", "properties": {}}, "caveats": ["By our own rule, a cell is partly crystallised if its cations' strongest Bragg peak is over half a perfect crystal's. Glassy ones have 0.15 to 0.4 of it, and some lie between.", "The hybrid's gaps of these glasses can miss those of real films by about 2 eV either way. Silica's is 9.9 eV against a measured 8.9 (Afanas'ev and Stesmans, 2000)."], "quench_ps": 14.7, "partly_crystallised": false, "density_g_cm3": 3.405, "optical_permittivity_zz": 4.243, "gap_ev": {"r2scan": 3.458, "hse06": 4.673, "dielectric_dependent_pbe0": 5.3, "dielectric_dependent_pbe0_with_vibrations": 5.164}, "cations": {"Ga": {"anions_around": 4.25, "median_bond_angstrom": 1.865}, "Ti": {"anions_around": 5.0, "median_bond_angstrom": 1.907}}, "largest_force_left_ev_angstrom": 0.021, "structure_from_learned_potential": {"lattice_angstrom": [[11.763, 0.0, 0.0], [0.0, 11.763, 0.0], [0.0, 0.0, 11.763]], "sites_fractional": [["O", 0.3558, 0.9391, 0.2725], ["O", 0.2605, 0.5339, 0.4325], ["O", 0.4522, 0.9031, 0.6133], ["O", 0.1047, 0.5558, 0.0251], ["Ti", 0.2699, 0.4198, 0.5505], ["O", 0.427, 0.1253, 0.639], ["O", 0.0965, 0.1308, 0.0851], ["Ti", 0.1731, 0.248, 0.1682], ["Ti", 0.0084, 0.2626, 0.4268], ["Ti", 0.1753, 0.7389, 0.6086], ["O", 0.1899, 0.0756, 0.6831], ["Ga", 0.8508, 0.8503, 0.6347], ["Ti", 0.0951, 0.9375, 0.7342], ["O", 0.7992, 0.0916, 0.8824], ["Ti", 0.3699, 0.6907, 0.908], ["O", 0.9152, 0.6423, 0.1567], ["Ti", 0.7768, 0.3446, 0.5893], ["Ti", 0.6413, 0.3878, 0.2401], ["Ti", 0.1146, 0.213, 0.6918], ["Ti", 0.0781, 0.5527, 0.4225], ["O", 0.456, 0.6375, 0.278], ["O", 0.4955, 0.2491, 0.9727], ["O", 0.1326, 0.3952, 0.1746], ["O", 0.6256, 0.0448, 0.5463], ["Ti", 0.583, 0.1425, 0.649], ["Ti", 0.075, 0.6825, 0.8876], ["O", 0.4823, 0.1417, 0.3742], ["O", 0.8427, 0.6946, 0.6264], ["O", 0.9648, 0.9364, 0.1305], ["O", 0.6869, 0.2621, 0.3255], ["O", 0.2214, 0.7245, 0.9267], ["Ga", 0.4699, 0.5767, 0.1338], ["O", 0.7122, 0.4848, 0.5778], ["O", 0.328, 0.5185, 0.9154], ["O", 0.8246, 0.796, 0.2572], ["O", 0.9147, 0.4131, 0.1285], ["Ti", 0.4445, 0.7524, 0.6794], ["Ti", 0.715, 0.9626, 0.8744], ["O", 0.5116, 0.3934, 0.3285], ["O", 0.5384, 0.8554, 0.4022], ["O", 0.592, 0.7368, 0.6118], ["O", 0.3013, 0.1864, 0.2236], ["O", 0.1399, 0.7954, 0.4727], ["O", 0.2752, 0.003, 0.4683], ["O", 0.1254, 0.5945, 0.2725], ["Ti", 0.0634, 0.1376, 0.9263], ["O", 0.1518, 0.3702, 0.6619], ["O", 0.0658, 0.9909, 0.8765], ["O", 0.9317, 0.575, 0.3846], ["O", 0.9643, 0.7557, 0.9691], ["O", 0.5564, 0.8221, 0.1746], ["O", 0.1741, 0.2113, 0.8549], ["Ti", 0.2909, 0.6008, 0.2966], ["Ti", 0.323, 0.0113, 0.6099], ["O", 0.7566, 0.324, 0.918], ["O", 0.6928, 0.3002, 0.112], ["Ti", 0.4948, 0.2818, 0.434], ["O", 0.5938, 0.2811, 0.5553], ["O", 0.0925, 0.5875, 0.5814], ["O", 0.8906, 0.0502, 0.342], ["O", 0.083, 0.4007, 0.4385], ["Ga", 0.4485, 0.7999, 0.2857], ["Ti", 0.4124, 0.0829, 0.2511], ["O", 0.2351, 0.8807, 0.6682], ["Ga", 0.798, 0.9168, 0.3515], ["O", 0.1117, 0.9698, 0.2919], ["O", 0.9501, 0.2488, 0.9518], ["O", 0.3237, 0.6958, 0.6028], ["O", 0.2878, 0.7552, 0.3152], ["O", 0.9758, 0.9391, 0.6421], ["O", 0.0632, 0.2038, 0.2888], ["O", 0.8996, 0.3879, 0.6783], ["O", 0.6988, 0.0001, 0.2557], ["O", 0.5588, 0.4563, 0.1009], ["Ti", 0.0244, 0.5268, 0.1503], ["Ti", 0.7169, 0.6384, 0.5643], ["Ti", 0.6192, 0.9413, 0.1206], ["Ti", 0.8474, 0.295, 0.0651], ["O", 0.5784, 0.9362, 0.9627], ["O", 0.5922, 0.0448, 0.7834], ["Ga", 0.4673, 0.9774, 0.8618], ["Ti", 0.8878, 0.8104, 0.0927], ["O", 0.5155, 0.059, 0.1418], ["Ga", 0.7657, 0.1417, 0.2751], ["O", 0.3746, 0.4727, 0.6406], ["Ti", 0.4195, 0.4624, 0.7952], ["O", 0.5597, 0.4372, 0.8525], ["O", 0.7638, 0.8824, 0.501], ["O", 0.7295, 0.5122, 0.2554], ["Ga", 0.0292, 0.4775, 0.6857], ["Ti", 0.6015, 0.354, 0.9786], ["O", 0.7643, 0.8869, 0.0296], ["Ti", 0.2183, 0.8973, 0.3676], ["O", 0.3446, 0.3087, 0.4838], ["O", 0.2628, 0.3052, 0.0307], ["O", 0.9833, 0.1757, 0.7588], ["O", 0.0713, 0.1914, 0.5393], ["O", 0.7601, 0.8797, 0.7598], ["O", 0.8606, 0.2936, 0.4681], ["O", 0.3692, 0.3133, 0.7967], ["Ti", 0.0028, 0.0578, 0.218], ["O", 0.721, 0.6691, 0.417], ["O", 0.3197, 0.5251, 0.1568], ["O", 0.3541, 0.0716, 0.897], ["Ti", 0.8375, 0.2261, 0.821], ["Ti", 0.5953, 0.8892, 0.5307], ["Ga", 0.2372, 0.4621, 0.0381], ["O", 0.4517, 0.629, 0.78], ["O", 0.04, 0.5535, 0.816], ["O", 0.8703, 0.1672, 0.1583], ["Ti", 0.816, 0.6328, 0.298], ["O", 0.0815, 0.7697, 0.7466], ["O", 0.4168, 0.8306, 0.822], ["O", 0.7371, 0.2255, 0.6977], ["O", 0.4535, 0.6883, 0.0298], ["Ti", 0.3457, 0.224, 0.9162]]}, "structure_after_r2scan": {"lattice_angstrom": [[11.559, -0.143, 0.197], [-0.143, 11.671, 0.068], [0.197, 0.068, 11.955]], "sites_fractional": [["O", 0.3525, 0.9363, 0.2707], ["O", 0.2591, 0.5214, 0.4356], ["O", 0.4465, 0.8992, 0.604], ["O", 0.1066, 0.5616, 0.0282], ["Ti", 0.2933, 0.4189, 0.5565], ["O", 0.4246, 0.1217, 0.6414], ["O", 0.0993, 0.1321, 0.085], ["Ti", 0.1773, 0.2484, 0.1665], ["Ti", 0.002, 0.2427, 0.4291], ["Ti", 0.1618, 0.7323, 0.6119], ["O", 0.1914, 0.0716, 0.6862], ["Ga", 0.8483, 0.8562, 0.6312], ["Ti", 0.0905, 0.9335, 0.7374], ["O", 0.7973, 0.1009, 0.8803], ["Ti", 0.3699, 0.6913, 0.9067], ["O", 0.922, 0.6492, 0.165], ["Ti", 0.7667, 0.3361, 0.5905], ["Ti", 0.6383, 0.3953, 0.2316], ["Ti", 0.1198, 0.2102, 0.6912], ["Ti", 0.0706, 0.5425, 0.4262], ["O", 0.4588, 0.6382, 0.2741], ["O", 0.4982, 0.2522, 0.9699], ["O", 0.1296, 0.3946, 0.1703], ["O", 0.6273, 0.0435, 0.5477], ["Ti", 0.5818, 0.1379, 0.6517], ["Ti", 0.0711, 0.6757, 0.8889], ["O", 0.4834, 0.1359, 0.3739], ["O", 0.8399, 0.6996, 0.6218], ["O", 0.9676, 0.9389, 0.1277], ["O", 0.6795, 0.2684, 0.3251], ["O", 0.2183, 0.7265, 0.9162], ["Ga", 0.4719, 0.5847, 0.1296], ["O", 0.7206, 0.4829, 0.5801], ["O", 0.3304, 0.5197, 0.9155], ["O", 0.8196, 0.8013, 0.2566], ["O", 0.9095, 0.4207, 0.1245], ["Ti", 0.4352, 0.7527, 0.6781], ["Ti", 0.7184, 0.9675, 0.8743], ["O", 0.5074, 0.3946, 0.3211], ["O", 0.5414, 0.8586, 0.3969], ["O", 0.5867, 0.738, 0.6092], ["O", 0.3078, 0.1911, 0.2205], ["O", 0.1318, 0.7918, 0.4777], ["O", 0.2692, 0.0013, 0.4664], ["O", 0.1274, 0.5883, 0.2785], ["Ti", 0.0619, 0.1364, 0.927], ["O", 0.1607, 0.3696, 0.6572], ["O", 0.06, 0.9891, 0.8779], ["O", 0.9265, 0.5788, 0.3879], ["O", 0.9594, 0.7505, 0.9704], ["O", 0.5584, 0.8248, 0.1727], ["O", 0.1764, 0.211, 0.8531], ["Ti", 0.2921, 0.5942, 0.3008], ["Ti", 0.3197, 0.0069, 0.6054], ["O", 0.7625, 0.3341, 0.9187], ["O", 0.6894, 0.2995, 0.111], ["Ti", 0.5141, 0.2768, 0.4244], ["O", 0.6055, 0.2775, 0.5513], ["O", 0.079, 0.58, 0.582], ["O", 0.8899, 0.0597, 0.342], ["O", 0.0583, 0.3911, 0.4296], ["Ga", 0.4486, 0.8009, 0.2868], ["Ti", 0.4129, 0.0831, 0.2506], ["O", 0.2303, 0.8757, 0.6674], ["Ga", 0.7944, 0.9226, 0.3489], ["O", 0.1067, 0.9639, 0.2937], ["O", 0.9538, 0.2537, 0.9486], ["O", 0.3105, 0.6841, 0.6133], ["O", 0.29, 0.7489, 0.3307], ["O", 0.9797, 0.9423, 0.6396], ["O", 0.0704, 0.1988, 0.2892], ["O", 0.8974, 0.3711, 0.6928], ["O", 0.698, 0.0054, 0.2547], ["O", 0.563, 0.465, 0.0956], ["Ti", 0.0248, 0.5297, 0.1547], ["Ti", 0.714, 0.638, 0.5653], ["Ti", 0.6235, 0.9465, 0.1182], ["Ti", 0.8487, 0.2983, 0.0615], ["O", 0.5773, 0.9412, 0.9649], ["O", 0.5913, 0.041, 0.7812], ["Ga", 0.4655, 0.9771, 0.8663], ["Ti", 0.8873, 0.813, 0.0928], ["O", 0.5183, 0.0646, 0.1416], ["Ga", 0.7632, 0.1497, 0.2738], ["O", 0.4023, 0.4748, 0.6393], ["Ti", 0.4288, 0.4655, 0.7953], ["O", 0.5685, 0.4436, 0.8513], ["O", 0.7659, 0.8846, 0.4979], ["O", 0.7275, 0.5203, 0.2525], ["Ga", 0.0287, 0.4673, 0.6902], ["Ti", 0.6055, 0.3601, 0.9774], ["O", 0.7668, 0.8929, 0.0291], ["Ti", 0.2132, 0.8931, 0.371], ["O", 0.364, 0.3067, 0.4895], ["O", 0.2647, 0.3074, 0.028], ["O", 0.9864, 0.172, 0.7609], ["O", 0.0744, 0.1884, 0.5418], ["O", 0.7637, 0.8839, 0.7606], ["O", 0.8527, 0.2745, 0.4771], ["O", 0.3764, 0.3142, 0.7947], ["Ti", 0.0072, 0.0581, 0.2179], ["O", 0.7142, 0.6696, 0.4202], ["O", 0.3204, 0.5264, 0.1568], ["O", 0.3518, 0.0712, 0.9038], ["Ti", 0.8425, 0.2421, 0.8147], ["Ti", 0.5945, 0.8877, 0.5253], ["Ga", 0.2373, 0.4645, 0.04], ["O", 0.456, 0.6333, 0.7808], ["O", 0.0456, 0.5425, 0.8185], ["O", 0.8724, 0.1737, 0.158], ["Ti", 0.815, 0.6394, 0.302], ["O", 0.0684, 0.7643, 0.7484], ["O", 0.4152, 0.8331, 0.8178], ["O", 0.7274, 0.2264, 0.7078], ["O", 0.4507, 0.6963, 0.0273], ["Ti", 0.3468, 0.2252, 0.915]]}, "run_times": ["r²SCAN and HSE06 on the channel's crystal in our DFT code (8 atoms): 279 s on 16 vCPUs (AMD EPYC).", "melt and quench of the insulator on the channel with PET-MAD, 10 runs (245 atoms): 1,042 to 2,178 s each on 16 vCPUs (AMD EPYC).", "r²SCAN relaxation of the stack in our DFT code, 10 runs (245 atoms): 203 to 602 s each on 16 vCPUs (AMD EPYC, Intel Xeon).", "melt, quench and vibrations of the glass with PET-MAD, on its energy's gradient, 6 runs (116 atoms): 4,272 to 4,612 s each on 4 vCPUs (AMD EPYC).", "r²SCAN relaxation of the glass in our DFT code, 6 runs (116 atoms): 158 to 660 s each on 16 vCPUs (AMD EPYC).", "levels of the glass in our DFT code, once with HSE06 and twice with dielectric-dependent PBE0, 6 runs (116 atoms): 365 to 1,112 s each on 16 vCPUs (AMD EPYC, Intel Xeon)."]}